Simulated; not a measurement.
{"formula": "Ba5Ta4O15", "space_group": "P-3m1", "property": "the electronic and static permittivities, Born charges and optical vibrations at Γ", "method": {"name": "the dielectric response, starting from the crystal as relaxed in PBE+D3", "program": "our DFT code", "run_in": "PBE+D3", "as_run": ["Our DFT code calculated the response to a field and the vibrations at Γ by perturbation theory in PBE+D3, for the relaxed crystal. The k-mesh may be coarse for the vibrations. It wasn't refined further, since a small error in their forces would change the static permittivity by under 4%."], "by_quantity": ["birefringence: PBE+D3, of the electrons alone, at long wavelengths; in size", "refractive index: PBE+D3, of the electrons alone, at long wavelengths"], "in_general": "Perturbation theory gives the electronic permittivity and, except in most magnets, the Born charges. Where it can't take the ground state's functional, another stands in. Harmonic vibrations give the ions' part. Against measurements, r²SCAN's electronic permittivity was typically 5% off (HSE06's 2%), at worst 31% high or 66% low, and the top frequency 3%. Across 120 crystals, r²SCAN's static permittivity was typically 4% off below 20, and 21% above. Our DFT code gives the electrons' response and force constants. A repeat uses VASP. Our own scripts take slopes where runs give only forces or Berry phases, impose symmetry and sum rules, find the modes, and apply Gonze and Lee's formulas."}, "caution": "Some of these results are doubtful; see the notes after them.", "structure": {"cell": {"a": 5.802, "c": 11.843}, "sites": [["Ba", "1a", 0, 0, 0], ["Ba", "2d", "1/3", "2/3", 0.2122], ["Ba", "2d", "1/3", "2/3", 0.5678], ["Ta", "2c", 0, 0, 0.3145], ["Ta", "2d", "1/3", "2/3", 0.8961], ["O", "3e", 0.5, 0, 0], ["O", "6i", 0.1643, 0.8357, 0.387], ["O", "6i", 0.1683, 0.8317, 0.8088]], "relaxed_in": "PBE+D3", "starting_structure": "a measured one from the Crystallography Open Database"}, "values": {"electronic_permittivity": 4.74, "static_permittivity": 42.0, "refractive_index": 2.178, "birefringence": 0.116, "lowest_optical_vibration_at_Γ_in_cm⁻¹": 64, "highest_vibration_at_Γ_without_the_longitudinal_shift_in_cm⁻¹": 842, "highest_vibration_at_Γ_with_the_longitudinal_shift_in_cm⁻¹": 845}, "notes_on_the_results": {"notes": ["Our DFT code calculated the response to a field and the vibrations at Γ by perturbation theory in PBE+D3, for the relaxed crystal. The k-mesh may be coarse for the vibrations. It wasn't refined further, since a small error in their forces would change the static permittivity by under 4%.", "Electronic permittivity ε∞, with the ions held: 4.91 in the plane of a and b and 4.41 along c, with a mean of 4.74. Well below the gap and above the vibrations, the mean gives a refractive index of 2.178, and the birefringence is 0.116, with the lower index for a field along c.", "Born charges in e, as means over directions, with their range over an element's sites: Ba +2.67 to +3.15, Ta +5.73 to +7.04, O −2.96 to −2.41.", "Static permittivity, with the ions free and the cell held: 53.0 in the plane of a and b and 20.1 along c, with a mean of 42.0. Of the 37.3 that the ions add to the mean, 11.2 comes from the vibration at 181 cm⁻¹ (kinetic energy 51% O and 46% Ta), 8.05 from that at 64 cm⁻¹ (74% Ba and 16% Ta) and 6.60 from that at 126 cm⁻¹ (81% O and 14% Ba). The polar vibrations' mean frequency, weighted by what each adds and taken over inverse squares, is 107 cm⁻¹.", "Optical vibrations at Γ, without the longitudinal shift, run from 64 to 842 cm⁻¹, and number 69. The lowest one's kinetic energy is 74% Ba and 16% Ta, and the highest one's 98% O. With the field that a long polar wave brings, the highest frequency in any direction is 845 cm⁻¹."]}, "run_times": {"this_calculation": ["Our DFT code, PBE+D3 DFPT Γ-point phonons, permittivity and Born charges with their ground state (24 atoms, 36 k-points, 48-point k-mesh for the field's response in a reduced basis): 2.3 min on 16 vCPUs (AMD EPYC)."]}}